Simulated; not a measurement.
{"defect": "F in place of N", "place": "in the electrode's outer plane at interface 1", "stack": "monoclinic ZrO₂(010) between TiN(001) electrodes with 5.5 more O per nm²", "series": ["The electrode's outermost N site at interface 1, in a stack of monoclinic ZrO₂(010) between TiN(001) electrodes with 5.5 more O per nm², by what takes it", "F in place of N, in a stack of monoclinic ZrO₂(010) between TiN(001) electrodes with 5.5 more O per nm², by its depth"], "model": "The clean cell has 300 atoms and an area of 108 Å², with sides of 10.7 and 10.8 Å. It repeats the electrode and the oxide with no vacuum, so it's a shorted capacitor with two interfaces, whose outer planes of metal are 22.0 Å apart. The electrode is 5 atomic planes of rock-salt TiN(001). It's strained by +3.3% and −2.3% in the plane, to fit the oxide, which has r²SCAN's lattice. The oxide has 6 O atoms beyond its formula for each interface. From interface 1 to 2, its planes of 8 cations have 14, 16, 16, 16, 16, 16, 16 and 14 O atoms before, between and after them. The learned potential PET-MAD annealed its faces from 2200 K, with springs that kept the electrode whole and the layers from mixing. r²SCAN took the lowest of 3 such stacks, tried 14 local disturbances on it (none of the last round lowered it by over 0.06 eV), and relaxed its atoms and period. It is one model, and a real interface has many structures.", "method": "Plane-wave PAW DFT, with waves that fade out about a cutoff of 510 eV and end at 561, a shifted 2×2×1 k-mesh and 0.2 eV of Gaussian smearing, extrapolated to none. The meta-GGA r²SCAN relaxed all the atoms. The screened hybrid HSE06, the meta-GGA LAK and the GGA PBEsol are single points on its structures. Each functional's last run had a search for lower electronic states, and a free spin unless a note says otherwise. A hybrid gives the oxide the widest gap of these, and is the least suited to the metal. The learned potential PET-MAD relaxed 11 starts at this site. r²SCAN relaxed 1 of the resulting forms. Before r²SCAN's lowest form was chosen, another learned potential relaxed 64 distortions of the best so far, and r²SCAN relaxed 1 of the new forms that it gave. The lattice is the clean stack's. Every formation energy includes r²SCAN's step to a 4×4×1 mesh, which is +0.16 eV. The oxide's band edges are its bulk's in the same functional, lined up by the potential at its inner atoms. The cell is neutral, so any charge on the defect comes from the electrodes, whose Fermi level sets it. Every value is for this cell's 9.2 × 10¹³ defects per cm², with no correction to a lone defect. Inside the oxide that density favours smaller charges, lowers a positive defect's levels and raises a negative one's. No value has vibrations or temperature.", "known_errors": "Against 10 measured barriers for electrons, in stacks with stoichiometric interfaces, HSE06 was 1.34 eV off on average (42% of their size), mostly too low. That failed our check, as it did no better between like cases than predicting no change. Against 8 measured barriers for electrons, in stacks with oxidised interfaces, HSE06 was 0.80 eV off on average (25% of their size), mostly too low. That failed our check, as it did no better between like cases than predicting no change. A defect's shift of the barrier had the measured sign in 9 of 9 cases in HSE06, as a median over sites, though 7 of those medians were under 0.1 eV. No formation energy or size of a shift was checked. Where this model's barriers differ from a real gate's, a defect inside the oxide can take another charge there, and its energy differs by about its charge times that. In r²SCAN, doubling the cell's area (at one k-point) lowered the formation energies of charged defects inside the oxide by 0.07 to 0.21 eV in HfO₂ (four cases, averaging 3.5% of their mean size) and by 0.4 to 0.5 eV in SiO₂ (three, 23%). It moved two in amorphous Al₂O₃ by −0.1 and +0.7 eV, the second of which had rebuilt the small cell's glass, and two at an interface by up to 0.06 eV. A harder search, from other random starts, agreed within 0.02 eV in 22 of 23 sampled cases, and lowered one O vacancy in a glass by 1.4 eV (23%). Both used only PET-MAD. Further starts from another learned potential lowered 5 of 50 cases by over 0.1 eV, by a median of 0.4 eV (19%) and up to 4.8, and the method says whether this case had those. No search annealed, so a lower form can still be missed, above all in a glass.", "conventions": "A formation energy exchanges atoms with F₂ molecules and N₂ molecules. Edges and peaks count from the Fermi level, and the near atoms' places from the defect, with z rising through the oxide from interface 1 to 2. The barrier runs from the Fermi level to the oxide's conduction edge. The bands' shift fades towards a far electrode because the two are shorted. The barrier's shift follows that of the bands back to the nearer interface, and a positive one raises the electrode's effective work function.", "the_site_in_the_clean_stack_in_r²SCAN": [{"atom": "N100", "bonds_angstrom": ["Ti 2.04", "Ti 2.08", "Ti 2.15", "Ti 2.15", "Ti 2.22"], "bader_charge": -1.65}], "formation_energy_eV": {"HSE06": -2.3, "LAK": -2.36, "r²SCAN": -2.33, "PBEsol": -2.29}, "electron_barrier_of_the_clean_interface_eV": {"HSE06": 1.68, "LAK": 1.42, "r²SCAN": 1.39, "PBEsol": 1.18}, "shift_of_that_barrier_eV": {"HSE06": 0.03, "LAK": -0.04, "r²SCAN": -0.04, "PBEsol": -0.04}, "agreement_of_the_functionals": {"formation_energy": "the same sign in all, with a spread of 0.07 eV, or 3% of its mean size", "shift_of_the_barrier": "opposite signs, with a spread of 0.07 eV"}, "relaxed_structure": {"r²SCAN": {"bonds_angstrom": {"F301": {"Ti85": 2.18, "Ti111": 2.33, "Ti112": 2.36, "Ti104": 2.38, "Ti103": 2.41}}, "largest_move_of_a_host_atom_angstrom": {"within 5 Å": 0.41, "beyond": 0.16}, "near_atoms_angstrom": {"F301": [0.0, 0.0, 0.0], "Ti85": [-0.03, 0.04, -2.18], "Ti111": [2.26, -0.52, 0.16], "Ti112": [-0.39, -2.32, 0.2], "Ti104": [-2.29, 0.56, 0.32], "Ti103": [0.32, 2.33, 0.51], "O292": [0.97, 1.48, 2.15], "O121": [-1.76, 0.87, 2.02], "N79": [2.05, -0.43, -1.99], "N99": [2.35, 1.68, -0.04], "N101": [-2.33, -1.71, -0.07], "N74": [-2.08, 0.45, -1.98], "N73": [0.29, 2.11, -2.0], "N80": [-0.32, -2.11, -2.02], "O290": [-0.37, -2.19, 2.02], "N107": [1.73, -2.57, -0.03], "N97": [-1.83, 2.55, -0.05]}}}, "other_minima_without_the_electronic_search": {"r²SCAN": [{"eV_higher": 0.42, "bonded_to": "four Ti"}]}, "electrons": {"HSE06": {"oxide_edges_nearest_the_defect_in_the_clean_stack_eV": {"valence": -3.53, "conduction": 1.68}, "bader_charges": {"F301": -0.87, "Ti85": 1.91, "Ti111": 2.11, "Ti112": 2.1, "Ti104": 2.12, "Ti103": 2.16}, "their_changes_from_the_clean_stack": {"Ti85": -0.05, "Ti111": 0.01, "Ti112": -0.01, "Ti104": -0.02, "Ti103": -0.02}, "spin_on_the_near_atoms_muB": 0.04, "shift_of_the_oxide's_bands_eV_by_distance_from_that_interface": {"4 Å": 0.03, "8 Å": 0.01, "11 Å": 0.0, "14 Å": 0.0, "18 Å": -0.01}}, "LAK": {"oxide_edges_nearest_the_defect_in_the_clean_stack_eV": {"valence": -2.86, "conduction": 1.42}, "bader_charges": {"F301": -0.86, "Ti85": 1.93, "Ti111": 2.1, "Ti112": 2.1, "Ti104": 2.11, "Ti103": 2.14}, "their_changes_from_the_clean_stack": {"Ti85": -0.05, "Ti111": 0.0, "Ti112": -0.01, "Ti104": -0.02, "Ti103": -0.02}, "spin_on_the_near_atoms_muB": 0.0, "shift_of_the_oxide's_bands_eV_by_distance_from_that_interface": {"4 Å": -0.02, "8 Å": -0.03, "11 Å": -0.03, "14 Å": -0.03, "18 Å": -0.02}}, "r²SCAN": {"oxide_edges_nearest_the_defect_in_the_clean_stack_eV": {"valence": -2.76, "conduction": 1.39}, "bader_charges": {"F301": -0.86, "Ti85": 1.87, "Ti111": 2.04, "Ti112": 2.04, "Ti104": 2.06, "Ti103": 2.09}, "their_changes_from_the_clean_stack": {"Ti85": -0.05, "Ti111": 0.0, "Ti112": -0.01, "Ti104": -0.02, "Ti103": -0.02}, "spin_on_the_near_atoms_muB": 0.0, "shift_of_the_oxide's_bands_eV_by_distance_from_that_interface": {"4 Å": -0.02, "8 Å": -0.03, "11 Å": -0.03, "14 Å": -0.03, "18 Å": -0.02}}, "PBEsol": {"oxide_edges_nearest_the_defect_in_the_clean_stack_eV": {"valence": -2.41, "conduction": 1.18}, "bader_charges": {"F301": -0.83, "Ti85": 1.77, "Ti111": 1.94, "Ti112": 1.93, "Ti104": 1.95, "Ti103": 1.99}, "their_changes_from_the_clean_stack": {"Ti85": -0.04, "Ti111": 0.01, "Ti112": -0.01, "Ti104": -0.01, "Ti103": -0.01}, "spin_on_the_near_atoms_muB": 0.0, "shift_of_the_oxide's_bands_eV_by_distance_from_that_interface": {"4 Å": -0.03, "8 Å": -0.03, "11 Å": -0.03, "14 Å": -0.03, "18 Å": -0.02}}}, "run_times": ["search of the defect's forms with the learned potential PET-MAD (300 atoms): 259 s on 16 vCPUs (AMD EPYC).", "relaxation with r²SCAN, 3 runs (300 atoms): 106 to 1,035 s each on 16 vCPUs (AMD EPYC, Intel Xeon, Intel Xeon 6975P-C).", "single point with r²SCAN, 4 runs (300 atoms): 220 to 1,716 s each on 32 vCPUs (AMD EPYC, AMD EPYC 9755).", "relaxations with a learned potential, and not DFT (300 atoms): 8 s on one shared H100.", "single point with HSE06 (300 atoms): 459 s on one H200.", "run in the DFT code that needed a larger machine (300 atoms): 2,990 s on 60 vCPUs (AMD EPYC).", "single point with HSE06 (300 atoms): 349 s on one H100.", "single point with LAK, 2 runs (300 atoms): 577 to 1,587 s each on 32 vCPUs (AMD EPYC, AMD EPYC 9755).", "single point with PBEsol, 2 runs (300 atoms): 418 to 1,318 s each on 32 vCPUs (AMD EPYC, AMD EPYC 9755)."]}